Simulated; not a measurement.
{"formula": "La2Ni7", "space_group": "R-3m", "property": "electric field gradients and quadrupole couplings", "method": {"name": "r²SCAN", "program": "our DFT code", "known_error": "In our tests on 74 crystals, none a known magnet or with a U, 83 quadrupole couplings lay typically 10% from the measured ones, but small ones can be far off, and in four salts with nearly degenerate d orbitals Fe's Mössbauer splittings were mostly 1.6 to 3 times too large."}, "notes": ["The gradients are for atoms at rest. Vzz is the tensor's principal value of largest size. A coupling is the size of eQVzz/h, for the isotope's tabulated quadrupole moment Q (Stone, IAEA, INDC(NDS)-0833, 2021). A site's number counts its element's sites in the structure's order.", "The gradients are those of the magnetic state, whose order, uneven filling of the orbitals or slight distortion can give a site a gradient or an asymmetry that the structure's symmetry forbids. Where it makes a site's atoms differ, the largest is given. An NQR line leaves out the hyperfine field of that order, which would split it.", "The remaining notes are on the crystal's structure and ground state.", "r²SCAN can give a metal moments that are too large, or that the real one lacks, and can choose the wrong order."], "caution": "Some of these results are doubtful; see the notes after them.", "structure": {"cell": {"a": 4.991, "c": 36.709}, "sites": [["La", "6c", 0, 0, 0.3539], ["La", "6c", 0, 0, 0.4494], ["Ni", "3a", 0, 0, 0], ["Ni", "6c", 0, 0, 0.1129], ["Ni", "6c", 0, 0, 0.2211], ["Ni", "9d", 0.5, 0, 0.5], ["Ni", "18h", 0.166, 0.834, 0.9413]], "relaxed_in": "r²SCAN", "starting_structure": "a calculated one from the Materials Project"}, "values": {"sites": {"La1": {"Vzz_1e21_V_per_m2": -1.12, "asymmetry": 0.0, "Vzz_axis": "along c", "isotope": "139La", "quadrupole_coupling_size_MHz": 5.57, "highest_NQR_line_MHz": 1.19}, "La2": {"Vzz_1e21_V_per_m2": 11.3, "asymmetry": 0.0, "Vzz_axis": "along c", "isotope": "139La", "quadrupole_coupling_size_MHz": 56.2, "highest_NQR_line_MHz": 12.0}, "Ni1": {"Vzz_1e21_V_per_m2": -4.91, "asymmetry": 0.0, "isotope": "61Ni", "quadrupole_coupling_size_MHz": 19.2, "highest_NQR_line_MHz": 9.62}, "Ni2": {"Vzz_1e21_V_per_m2": -0.93, "asymmetry": 0.0, "isotope": "61Ni", "quadrupole_coupling_size_MHz": 3.65, "highest_NQR_line_MHz": 1.82}, "Ni3": {"Vzz_1e21_V_per_m2": -1.19, "asymmetry": 0.0, "isotope": "61Ni", "quadrupole_coupling_size_MHz": 4.67, "highest_NQR_line_MHz": 2.33}, "Ni4": {"Vzz_1e21_V_per_m2": -2.71, "asymmetry": 0.48, "isotope": "61Ni", "quadrupole_coupling_size_MHz": 10.6, "highest_NQR_line_MHz": 5.51}, "Ni5": {"Vzz_1e21_V_per_m2": 4.2, "asymmetry": 0.91, "isotope": "61Ni", "quadrupole_coupling_size_MHz": 16.5, "highest_NQR_line_MHz": 9.29}}}, "ground_state": {"method": "r²SCAN", "program": "our DFT code", "energy_above_hull_meV_per_atom": 0, "magnetic_order": "ferromagnetic"}, "notes_on_the_results": {"notes": ["The gradient at Ni1, Ni2, Ni3, Ni4 and Ni5 is less sure than the known error says. In our repeats of gradients over 0.3 × 10²¹ V/m² that passed our other checks, our DFT code's and VASP's sizes differed by over a quarter at 17 of 48 sites of Ni and 12 of 44 of Ir, against 4% of all others.", "At Ni1, Ni2, Ni3, Ni4 and Ni5, a coarser mesh of k-points may change the gradient by up to a quarter, or by 0.04 × 10²¹ V/m² where it is small.", "Where the asymmetry is near 1, Vzz's sign and axis say little."]}, "run_times": {"this_property": ["Our DFT code, r²SCAN single point with electric field gradients, 2 runs (18 atoms, spin-polarised): 52 s (432 k-points) and 89 s (784 k-points) on 16 vCPUs (AMD EPYC)."]}}